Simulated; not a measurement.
{"formula": "C6H18I2N2", "space_group": "P2_1/c", "property": "band gap", "method": {"name": "HSE06, without phonons or spin–orbit coupling, but for the values that name the coupling", "program": "dft", "known_error": "In our tests on crystals of molecules or rare-gas atoms, HSE06's gap was 2 to 4.6 eV narrower than our G₀W₀'s and 3.8 narrower than one measured band gap, though 0.3 above one edge of absorption."}, "notes": ["The change that spin–orbit coupling makes to the gap is from HSE06 made self-consistent with it."], "structure": {"cell": {"a": 4.779, "b": 12.565, "c": 9.756, "beta": 90.5}, "sites": [["C", "4e", 0.0291, 0.0581, 0.3192], ["C", "4e", 0.0768, 0.0195, 0.0638], ["C", "4e", 0.1056, 0.5135, 0.3094], ["H", "4e", 0.1015, 0.5438, 0.0916], ["H", "4e", 0.1215, 0.7139, 0.2067], ["H", "4e", 0.1476, 0.1014, 0.0462], ["H", "4e", 0.1533, 0.2035, 0.4017], ["H", "4e", 0.1598, 0.0694, 0.7874], ["H", "4e", 0.2, 0.199, 0.2334], ["H", "4e", 0.2356, 0.0239, 0.3387], ["H", "4e", 0.2659, 0.5285, 0.5802], ["H", "4e", 0.3041, 0.5549, 0.3287], ["N", "4e", 0.0661, 0.1762, 0.311], ["I", "4e", 0.4448, 0.7035, 0.9165]], "relaxed_in": "r²SCAN+rVV10", "starting_structure": "a measured one from the Crystallography Open Database"}, "values": {"band_gap_eV": 5.52, "gap_type": "direct", "valence_top_at": "Γ", "conduction_bottom_at": "Γ", "least_direct_gap_eV": 5.52, "band_gap_with_spin_orbit_eV": 5.27, "least_direct_gap_with_spin_orbit_eV": 5.27}, "ground_state": {"method": "r²SCAN+rVV10", "program": "dft", "energy_above_hull_meV_per_atom": 54, "band_gap_eV": 4.87, "band_gap_with_spin_orbit_eV": 4.64, "magnetic_order": "none"}, "run_times": {"this_property": ["HSE06 single point with band energies (56 atoms, 8 k-points, bands at 4 k-points): 41 s on 16 vCPUs (Intel Xeon).", "HSE06 single point (56 atoms, 8 k-points): 9 s on 16 vCPUs (AMD EPYC).", "HSE06+SOC single point (56 atoms, 8 k-points): 61 s on 16 vCPUs (AMD EPYC).", "Together these used 30 vCPU-minutes."]}}